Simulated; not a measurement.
{"formula": "CaSn(BO3)2", "space_group": "R-3", "property": "doping limits", "method": {"name": "r²SCAN supercells of the charged native defects, at one k-point, corrected for their size, and set against HSE06's band edges", "program": "VASP 6.6.1, with our DFT code for the band edges and the permittivity, and pydefect 0.10.1 for the correction", "known_error": "Where two crystals' limits differed by 0.75 eV or more, the one with the lower value had reached the higher measured carrier density in 26 of 26 p-type pairs, mostly against three oxides, and 36 of 47 n-type ones, and in wide gaps the limits can be too hopeful by 0.7 eV or more."}, "notes": ["The limits are from vacancies of Ca, Sn, B and O; the vacancy of a whole BO₃ ion; interstitial Ca, Sn, B and O; the antisites O on Ca, O on B, O on Sn, Ca on O, B on O, Sn on O, Sn on Ca, Sn on B, Ca on Sn and B on Sn. Net charges are in brackets, with any spin. With its electrons paired, each is taken at its usual charges, or, if it has none, at growing charges of both signs, up to one that is too great for it, and beyond 4 only as far as its ions' full charges lead. Unpaired electrons are tried where one of those states has a level for them. A listed state needn't be the defect's stable one anywhere in the gap, and at a high charge may include carriers that the host traps beside it. No molecular ion was calculated as an interstitial. The supercell has 80 atoms, and its images lie 9.7 Å apart. There, at one mean-value k-point, away from Γ, VASP relaxed 116 defect structures with PBEsol, and then, with r²SCAN, each defect's best at each charge that it held. A relaxation stops, often at its first step in the second functional, once it is predicted to gain under 4 meV more in the first or 8 meV in the second, and that gain is counted. One that runs out of steps may have up to 50 meV left. The size correction (after Kumagai and Oba) uses a static permittivity of 7.6 to 9.0 by axis.", "A limit is the Fermi level at which the first of these native defects costs nothing, and says nothing of whether a dopant dissolves or is shallow.", "The remaining notes are on the crystal's structure and ground state.", "The gap in r²SCAN is typically 20 to 30% too narrow, by our tests."], "caution": "Some of these results are doubtful; see the notes after them.", "values": {"host_band_gap_eV": 5.88, "p_type_limit_above_valence_band_eV": 1.26, "n_type_limit_below_conduction_band_eV": 0.83, "growth_for_these_limits": "the best for each doping", "are_only_lower_bounds": true}, "structure": {"cell": {"a": 4.868, "c": 16.104}, "sites": [["Ca", "3a", 0, 0, 0], ["Sn", "3b", 0, 0, 0.5], ["B", "6c", 0, 0, 0.2396], ["O", "18f", 0.0292, 0.7331, 0.2419]], "relaxed_in": "r²SCAN", "starting_structure": "a measured one from the Crystallography Open Database"}, "ground_state": {"method": "r²SCAN", "program": "our DFT code", "energy_above_hull_meV_per_atom": 0, "magnetic_order": "none"}, "notes_on_the_results": {"notes": ["Aligned by the mean electrostatic potential, HSE06's valence-band top lies 0.85 eV below r²SCAN's, and its conduction-band bottom 0.27 eV above r²SCAN's, whose gap is 4.75 eV with the supercell's settings. These values leave out spin–orbit coupling, which hardly changes the ground state's gap. The chemical potentials are bounded by the crystal's competing phases, calculated in our DFT code with r²SCAN at 0 K, and by O₂ at 1000 K and 1 bar, with free energies from CODATA and the NIST-JANAF tables. Any lower form of its own formula is ignored.", "p-type limit: 1.26 eV, counted from the valence-band top into the gap. With the Fermi level there, Sn on Ca (2+) costs nothing. This is in the growth that favours p-type doping most, with chemical potentials, counted from the elements at 0 K, of −5.95 eV for Ca, −3.57 eV for Sn, −5.10 eV for B and −1.10 eV for O, in equilibrium with O₂ gas at 1000 K and 1 bar, solid CaB₂O₄ from the Materials Project and solid Ca₂B₂O₅ from the Materials Project.", "In that growth, with the Fermi level at the valence-band top, the formation energies, in the order in which the donors would pin it, are −2.51 eV for Sn on Ca (2+), −1.78 eV for the O vacancy (2+), −2.18 eV for the BO₃ vacancy (3+), −2.07 eV for Ca on O (4+), −1.17 eV for interstitial B (3+), −0.62 eV for Sn on O (4+), 0.10 eV for interstitial Sn (4+), 0.20 eV for Ca on O (3+, spin 1/2), 0.15 eV for Sn on B (+), 0.35 eV for interstitial Ca (2+), 1.51 eV for B on O (5+), 0.61 eV for the BO₃ vacancy (2+, spin 1/2), 0.57 eV for Sn on Ca (+, spin 1/2), 2.57 eV for B on O (4+, spin 1/2), 2.10 eV for interstitial Sn (3+, spin 1/2), 2.13 eV for Sn on O (3+, spin 1/2), 1.51 eV for interstitial B (2+, spin 1/2), 3.28 eV for B on O (3+), 1.45 eV for the O vacancy (+, spin 1/2), 3.55 eV for interstitial Sn (2+), 4.94 eV for Sn on O (2+), 5.05 eV for B on O (2+, spin 1/2), 5.07 eV for Ca on O (2+), 6.66 eV for O on Ca (2+), 3.93 eV for interstitial Ca (+, spin 1/2), 3.95 eV for O on B (+), 5.81 eV for interstitial Sn (+, spin 1/2), 7.20 eV for B on O (+), 7.34 eV for O on Ca (+, spin 3/2), 8.71 eV for Sn on O (+, spin 1/2), 8.80 eV for O on Sn (+, spin 3/2) and 8.90 eV for Ca on O (+, spin 1/2). For Sn on O (6+) there is only a rough estimate from PBEsol, by which it would pin the Fermi level later. Sn on Ca (2+) has 6 O at 2.15 Å, where Ca had 6 O at 2.37 Å.", "n-type limit: 0.83 eV, counted from the conduction-band bottom into the gap. With the Fermi level there, the Ca vacancy (2−) and Ca on Sn (2−) cost nothing. This is in the growth that favours n-type doping most, with chemical potentials, counted from the elements at 0 K, of −4.79 eV for Ca, 0.00 eV for Sn, −2.11 eV for B and −2.89 eV for O, in equilibrium with elemental Sn and solid CaB₂O₄ from the Materials Project.", "In that growth, with the Fermi level at the conduction-band bottom, the formation energies, in the order in which the acceptors would pin it, are −1.66 eV for the Ca vacancy (2−), −1.66 eV for Ca on Sn (2−), −0.62 eV for interstitial O (2−), −0.13 eV for the Sn vacancy (4−), 0.33 eV for the B vacancy (3−), 1.34 eV for O on Ca (3−, spin 1/2), 2.48 eV for the Sn vacancy (3−, spin 1/2), 3.36 eV for O on Ca (4−), 3.69 eV for O on Sn (4−), 2.33 eV for the B vacancy (2−, spin 1/2), 3.92 eV for O on B (3−), 5.37 eV for B on O (4−, spin 1/2), 1.56 eV for B on Sn (−), 4.87 eV for B on O (3−), 3.53 eV for O on Ca (2−), 6.18 eV for O on Sn (3−, spin 1/2), 2.20 eV for Ca on Sn (−, spin 1/2), 2.28 eV for Sn on B (−), 2.42 eV for interstitial O (−, spin 1/2), 5.26 eV for B on O (2−, spin 1/2), 5.74 eV for O on B (2−, spin 1/2), 6.78 eV for Sn on O (2−), 3.42 eV for the Ca vacancy (−, spin 1/2), 8.20 eV for O on Sn (2−), 8.54 eV for Ca on O (2−), 6.60 eV for B on O (−), 6.90 eV for O on Ca (−, spin 1/2), 6.95 eV for Sn on O (−, spin 1/2), 8.11 eV for O on B (−), 8.49 eV for Ca on O (−, spin 1/2) and 11.55 eV for O on Sn (−, spin 1/2). Where a defect costs more at a greater charge, by these energies it never takes that charge with the Fermi level in the gap. For a lower form of O on Ca (4−), O on B (5−), O on Sn (6−), Ca on O (4−) and Sn on O (4−) there is only a rough estimate from PBEsol, by which each would pin the Fermi level later. Around the Ca vacancy (2−), its 6 nearest O (at first 2.37 Å away) move about 0.05 Å outwards.", "HSE06 often falls short in a gap this wide. DD-RSH-CAM, a hybrid whose exact exchange follows the crystal's screening in r²SCAN, puts the band edges 8.0 eV apart, by our DFT code and without spin–orbit coupling. In oxides that is often 0.5 eV or more too wide. With its edges in place of HSE06's, the same defects would give a p-type limit of 2.74 eV and an n-type limit of 1.45 eV. That can't be trusted across so large a difference, but the limits from HSE06 are probably too hopeful.", "O on Ca (4+), O on Ca (3+), O on B (3+), O on B (2+) and O on Sn (2+) are left out, since each doesn't hold that charge here, and takes electrons from the valence band or from distant atoms. Whether a defect holds a charge was tested only in PBEsol or r²SCAN, so a state that is left out might be held with the Fermi level between r²SCAN's band edge and HSE06's. One of the runs for each of O on Sn (+, spin 3/2) and O on Sn (6−) gave no usable energy, so a cheaper form may have been missed. A hole or an electron in a wide orbital that is made of a band's own states is taken to move with that band's edge from r²SCAN to HSE06. The formation energies above include that change, which is 0.85 eV for O on Ca (+, spin 3/2) and 0.85 eV for the Ca vacancy (−, spin 1/2)."]}, "run_times": {"this_property": ["Our DFT code, r²SCAN single point (10 atoms, 98 k-points): 6 s on 4 vCPUs (AMD EPYC).", "Our DFT code, HSE06 single point (10 atoms, 4×4×4 k-mesh): 11 s on 16 vCPUs (AMD EPYC).", "Our DFT code, r²SCAN single point with band energies (10 atoms, 196 k-points, bands at 4 k-points): 8 s on 4 vCPUs (AMD EPYC).", "Our DFT code, r²SCAN DFPT Γ-point phonons, permittivity and Born charges with their ground state (10 atoms, 98 k-points, further k-points of its own for the field's response): 12 s on 16 vCPUs (AMD EPYC).", "pydefect, finite-size charge corrections, 181 runs: 2 to 4 s each on 4 vCPUs, summing to 8.1 min.", "Our DFT code, r²SCAN DFPT permittivity and Born charges with their ground state (10 atoms, 98 k-points, further k-points of its own for the field's response): 7 s on 16 vCPUs (AMD EPYC).", "Our DFT code, RPA@r²SCAN dielectric matrix at one q-point with its ground state (10 atoms, 4 k-points, 989 empty bands, 150 eV screening cutoff): 7 s on 16 vCPUs (AMD EPYC).", "Our DFT code, DD-RSH-CAM single point (10 atoms, 4×4×4 k-mesh): 12 s on 16 vCPUs (AMD EPYC).", "Its runs, timed or not, include those on the perfect crystal, and any on an element, but not those behind its hull of competing phases."]}}